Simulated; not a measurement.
{"formula": "LaMn4Si2", "space_group": "P4_2/mnm", "property": "magnetic moments under pressure", "method": {"name": "r²SCAN, from cells of slightly less and more volume with the shape and atoms relaxed, at 0 K", "program": "dft", "known_error": "In our tests of r²SCAN on three strongly magnetic metals, the net moment's fall with pressure was within 12% of the measured one in two of them, but three times too small in YFe₂, and in 29 crystals whose d ln m/d ln V was 1 or more, another meta-GGA found no magnetic order in half, and typically differed by a factor of two in the rest."}, "notes": ["r²SCAN can give V, Cr or Mn moments that are too large, or that the real metal lacks, and may then make it far too soft. In one test, on ten metals in which a third or more of the atoms were of those elements and had at least 1 μB, three bulk moduli were 24 to 43% below the measured ones, and the rest within 18%.", "The remaining notes are on the crystal's structure and ground state.", "r²SCAN can give a metal moments that are too large, or that the real one lacks, and can choose the wrong order.", "r²SCAN's large moments on Mn made several metals' volumes over 5% too large in our tests."], "values": {"log_moment_slope_with_log_volume": 0.68, "hydrostatic_bulk_modulus_GPa": 80.6}, "structure": {"cell": {"a": 7.861, "c": 3.941}, "sites": [["La", "2a", 0, 0, 0], ["Mn", "8i", 0.1544, 0.5859, 0], ["Si", "4f", 0.2846, 0.2846, 0]], "relaxed_in": "r²SCAN", "starting_structure": "a guess, made by putting other elements into a known structure and scaling its cell"}, "ground_state": {"method": "r²SCAN", "program": "dft", "energy_above_hull_meV_per_atom": 8, "magnetic_order": "antiferromagnetic"}, "notes_on_the_results": {"notes": ["With 2% less and more volume (steps of 0.02 in ln V), and the shape and atoms relaxed, in the same magnetic order, the pressure changes by +1.67 and −1.56 GPa, which is a bulk modulus of 80.6 GPa. Each 1% of volume changes a by 0.34% and c by 0.32%.", "The integral of the spin density's size, which is 2.36 μB per atom, changes by −1.40% when squeezed and by +1.33% when stretched, so d ln m/d ln V is 0.68."]}, "run_times": {"this_property": ["r²SCAN relaxation in a fixed cell, 5 runs (14 atoms, 350 k-points, spin-polarised): from 31 s (2 steps) to 99 s (3 steps) on 16 vCPUs (Intel Xeon), summing to 4.7 min."]}}